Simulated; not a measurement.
{"formula": "AgSc2InTe4", "space_group": "Cmcm", "property": "plasma frequency and Fermi velocity", "method": {"name": "r²SCAN+rVV10", "program": "The DFT code and BoltzTraP2 26.3.1", "known_error": "In our tests on 28 metals, its plasma frequencies missed the measured ones by 13% in the median and were mostly too high, most of all in the magnets Fe and FeSn, at 1.7 and 2.6 times the measured."}, "notes": ["BoltzTraP2 interpolated the bands from 612 irreducible k-points. The sums over the Fermi surface are at 300 K, without spin–orbit coupling. The plasma frequency is Drude's, unscreened. All electrons are taken to have one mean free path λ, which isn't calculated. Correlations that make electrons heavier are left out.", "The remaining notes are on the crystal's structure and ground state.", "r²SCAN+rVV10 puts Cu's and Ag's filled d levels too high, so such a compound's gap is typically 0.6 to 1.1 eV too narrow, and can close."], "caution": "Some of these results are doubtful; see the notes after them.", "structure": {"cell": {"a": 4.21, "b": 14.25, "c": 15.12}, "sites": [["Ag", "4c", 0, 0.1597, 0.25], ["Sc", "8f", 0, 0.3729, 0.5724], ["In", "4c", 0, 0.8654, 0.25], ["Te", "4a", 0, 0, 0], ["Te", "4c", 0, 0.538, 0.25], ["Te", "8f", 0, 0.2687, 0.1015]], "relaxed_in": "r²SCAN+rVV10", "starting_structure": "a calculated one from the Alexandria database"}, "values": {"plasma_frequency_eV": 0.28, "rms_fermi_velocity_1e5_m_per_s": 1.91, "resistivity_times_mean_free_path_1e-16_ohm_m2": null, "lowest_plasma_frequency_eV": 0.21, "highest_plasma_frequency_eV": 0.35, "resistivity_times_mean_free_path_along_best_axis_1e-16_ohm_m2": 862, "resistivity_times_mean_free_path_along_worst_axis_1e-16_ohm_m2": null}, "ground_state": {"method": "r²SCAN+rVV10", "program": "dft", "energy_above_hull_meV_per_atom": 112, "magnetic_order": "none"}, "notes_on_the_results": {"notes": ["The plasma frequency is 0.35 eV along a, 0.27 along b and 0.21 along c, with a root mean square of 0.28. On their own k-mesh, these sums have 0.024 states per eV and atom at the Fermi level.", "The resistivity times λ is 862 × 10⁻¹⁶ Ω m² along a, 1300 along b and 2100 along c, with a harmonic mean of 1300. A product of over 999 isn't given as a value, since it is only rough, and the k-mesh's noise can make it far too low.", "In this method it has few carriers, whose number rests on a slight overlap of the bands, so these figures are only rough."]}, "run_times": {"this_property": ["r²SCAN+rVV10 single point with band energies, 7 runs (16 atoms, 96 k-points): from 17 s (bands at 48 k-points) to 74 s (bands at 320 k-points) on 16 vCPUs (AMD EPYC), summing to 5.8 min.", "BoltzTraP2, band interpolation and Boltzmann transport, 4 runs (16 atoms, 5 bands): from 2 s (48 irreducible k-points) to 3 s (612 irreducible k-points) on 4 vCPUs (AMD EPYC), summing to 9 s.", "Together these used 93 vCPU-minutes."]}}